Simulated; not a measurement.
{"formula": "HfAu3", "space_group": "I4/mmm", "property": "optical response and colour of a metal", "method": {"name": "r²SCAN", "program": "dft", "known_error": "In our tests on 21 metals, its reflectance near 633 nm missed the measured one by 4 percentage points in the median, but by 19 to 28 in copper, TiN and AuAl₂, and in an earlier test by 38 in VN."}, "notes": ["The spectrum is that of independent particles, without local fields or spin–orbit coupling. The free electrons' damping isn't calculated, but taken as 0.1 eV. The transitions between bands are smeared by 0.1 eV, and their lifetimes, which would smooth peaks and dips, are left out.", "A reflectance is a flat surface's at normal incidence, and the colour is that of its mirror reflection in daylight. They and ε are means over polarisations. The film is free-standing and has that mean ε, and the sunlight is AM1.5G. The sphere is far smaller than the wavelength, and a value for a range is a mean over photon energy. The dip is the lowest clear local minimum from 390 to 750 nm, and its place is only rough.", "r²SCAN puts the filled d bands of Au too high, so any transitions from them begin too low, in a true metal by some tenths of an eV.", "The lowest plasmon is taken as the first energy at which ε₁ rises through zero with an ε₂ under 2, or under 5 if that zero is sharp. The strongest peak of energy loss can lie far higher. Over 8 eV ε₁ often grazes zero, so the plasmon can be many eV wide, and another zero could have counted. Its energy hasn't been tested against measurement."], "structure": {"cell": {"a": 4.323, "c": 7.722}, "sites": [["Hf", "2a", 0, 0, 0], ["Au", "2b", 0, 0, 0.5], ["Au", "4d", 0, 0.5, 0.25]], "relaxed_in": "r²SCAN", "starting_structure": "a calculated one from the Alexandria database"}, "values": {"unscreened_plasma_energy_of_free_electrons_eV": 5.64, "least_unscreened_plasma_energy_over_polarisations_eV": 4.76, "polarisation_of_plasmon_and_onset": "across c", "lowest_plasmon_eV": 12.06, "interband_onset_eV": null, "reflectance_percent": {"450 nm": 39, "550 nm": 48, "633 nm": 56, "650 nm": 56}, "permittivity_at_633_nm": {"ε1": -3.3, "ε2": 14}, "dip_in_reflectance": {"wavelength_nm": 420, "reflectance_percent": 37}, "interband_ε2": {"0.5 eV": 42, "0.75 eV": 48, "1 eV": 34, "1.25 eV": 20, "1.5 eV": 15, "2 eV": 13, "3 eV": 10, "5 eV": 9.9}, "plasmonic_quality_−ε1/ε2_at_633_nm": 0.23, "colour_CIELAB": {"L*": 75, "a*": 3, "b*": 11, "C*": 11}, "sunlight_absorbed_by_an_opaque_piece_percent": 40, "daylight_through_a_10_nm_film_percent": 36, "width_of_hyperbolic_range_eV": 0.0, "absorption_of_a_small_sphere_in_water_um2_per_um3": {"400 to 700 nm": 20, "700 to 1350 nm": 5.6}, "mean_interband_ε2_from_800_to_2500_nm": 32}, "ground_state": {"method": "r²SCAN", "program": "dft", "energy_above_hull_meV_per_atom": 57, "magnetic_order": "none"}, "notes_on_the_results": {"notes": ["The free electrons' plasma energy is 5.64 eV (6.0 across c and 4.8 along c). The plasmon is given for light polarised across c, where the crystal conducts best. That polarisation's ε₁ first rises through zero at 2.60 eV, but with an ε₂ of 9.0 that is too damped to count as a plasmon. The lowest zero that is sharp, or has little loss, is the plasmon at 12.06 eV.", "Up to 8 eV, the mean ε₂ of the transitions between bands has local peaks of 49 at 0.7 eV and 14 at 3.5 eV. For light polarised across c, the ε₂ of the transitions between bands is already over 1 at 0.3 eV, the lowest energy that is looked at, so no onset is given. A clear window, in which it stays under 1 just above the plasmon, is looked for only where the plasmon lies under 5 eV.", "At 633 nm, by axis, ε is −6.4 + 12i across c and 3.0 + 18i along c. Depending on the polarisation, it reflects 59% across c and 49% along c, a contrast of 10 points.", "The absorption of a small sphere of it in water has no strong, clear peak between 0.5 and 5 eV, but rises to 50 μm² per μm³ by 5 eV. The sphere's plasmon needs ε₁ near −3.5 and a small ε₂.", "From 1.36 eV to 2.60 eV, ε₁ is negative for one polarisation and positive for another, and that is the widest of several such stretches. But to count as hyperbolic it has to be larger in size than ε₂ in both, and no such range is 0.05 eV wide. Within that stretch it comes nearest at 2.34 eV, where ε is −2.3 + 9.5i across c and 3.3 + 13i along c.", "The remaining notes are on the crystal's structure and ground state.", "The crystal lies 57 meV per atom above another structure of this formula, one from the Materials Project in space group Pmmn."]}, "run_times": {"this_property": ["r²SCAN single point with independent-particle optics (4 atoms, 800 k-points, 400-point k-mesh for the optics, 70 bands, k·p interpolation between the k-points): 32 s on 4 vCPUs (AMD EPYC)."]}}